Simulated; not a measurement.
{"formula": "Ag2In2TeS3", "space_group": "C2", "property": "Seebeck coefficient against doping and temperature", "of": {"carriers": "electrons"}, "method": {"name": "Boltzmann equation at a constant relaxation time, on r²SCAN's bands with spin–orbit coupling and without rVV10", "program": "The DFT code and BoltzTraP2 26.3.1", "known_error": "In our tests on 18 doped crystals with gaps under 1 eV in r²SCAN, it missed 76 measured coefficients by 24 μV/K in the median, and nine in ten by under 100."}, "notes": ["BoltzTraP2 interpolated the bands from 261 k-points that symmetry leaves distinct, and misses further points near the edges by about 1 meV.", "Each mass is that of one parabolic band with as many electrons and the same conductivity or Seebeck coefficient. Those are of the electrons alone, and count the undoped crystal's own among them.", "The values without an axis are for grains of all orientations side by side. In so low a symmetry the axes are the conductivity's principal ones, which are found anew at each doping and temperature.", "While one sign of carrier conducts, the coefficient depends on how the relaxation time changes with energy, and not on its length. The second set of values has scattering in proportion to the density of states, which in doped crystals missed measurements by more, nearly always falling short, and sometimes had the wrong sign.", "The highest power factor is sought among the dopings of 10¹⁷ to 10²¹ per cm³ that give the coefficient the carriers' own sign, and leave the Fermi level within 0.5 eV of the gap.", "Doping only moves the Fermi level in the static crystal's bands, which is crude at 10²¹ per cm³. Phonon drag and polarons are left out, and whether the crystal can be so doped or so heated isn't calculated.", "The remaining notes are on the crystal's structure and ground state.", "r²SCAN+rVV10 puts Cu's and Ag's filled d levels too high, so such a compound's gap is typically 0.6 to 1.1 eV too narrow, and can close."], "caution": "Some of these results are doubtful; see the notes after them.", "structure": {"cell": {"a": 13.012, "b": 5.93, "c": 6.091, "beta": 116.75}, "sites": [["Ag", "4c", 0.1423, 0, 0.8636], ["In", "4c", 0.1276, 0.4635, 0.3885], ["Te", "2a", 0, 0.7439, 0], ["S", "2b", 0, 0.2295, 0.5], ["S", "4c", 0.2488, 0.2185, 0.2667]], "relaxed_in": "r²SCAN+rVV10", "starting_structure": "a calculated one, made by putting other elements into a structure from the Materials Project or the Crystallography Open Database and relaxing it with the learned potential PET-OMat"}, "values": {"net_doping_per_cm3": [1e+18, 1e+19, 1e+20, 1e+21], "seebeck_coefficient_microvolt_per_K": {"300 K": [-227, -80, -24, null], "600 K": [-320, -145, -49, null], "900 K": [-357, -195, -73, null]}, "seebeck_coefficient_with_scattering_by_density_of_states_microvolt_per_K": {"300 K": [-176, -42, -3, null], "600 K": [-258, -88, -7, null], "900 K": [-301, -129, -15, null]}, "seebeck_coefficient_by_axis_microvolt_per_K": {"best conducting": {"300 K": [-227, -80, -24, null], "600 K": [-319, -144, -48, null], "900 K": [-356, -194, -72, null]}, "second": {"300 K": [-226, -80, -24, null], "600 K": [-319, -145, -49, null], "900 K": [-357, -195, -73, null]}, "third": {"300 K": [-228, -81, -25, null], "600 K": [-322, -147, -50, null], "900 K": [-358, -197, -74, null]}}, "conductivity_over_relaxation_time_1e18_per_ohm_m_s": {"300 K": [0.21, 1.8, 11, null], "600 K": [0.19, 1.7, 11, null], "900 K": [0.19, 1.6, 11, null]}, "conductivity_over_relaxation_time_by_axis_1e18_per_ohm_m_s": {"best conducting": {"300 K": [0.23, 2.0, 12, null], "600 K": [0.2, 1.8, 12, null], "900 K": [0.2, 1.7, 11, null]}, "second": {"300 K": [0.22, 1.9, 12, null], "600 K": [0.19, 1.8, 12, null], "900 K": [0.2, 1.6, 11, null]}, "third": {"300 K": [0.18, 1.6, 11, null], "600 K": [0.17, 1.5, 10, null], "900 K": [0.17, 1.4, 10, null]}}, "undoped_seebeck_coefficient_microvolt_per_K": {"600 K": -501, "900 K": -354}, "undoped_seebeck_coefficient_with_scattering_by_density_of_states_microvolt_per_K": {"600 K": -616, "900 K": -391}, "undoped_seebeck_coefficient_by_axis_microvolt_per_K": {"best conducting": {"600 K": -476, "900 K": -351}, "second": {"600 K": -520, "900 K": -360}, "third": {"600 K": -510, "900 K": -352}}, "undoped_conductivity_over_relaxation_time_1e18_per_ohm_m_s": {"600 K": 0.0029, "900 K": 0.069}, "undoped_conductivity_over_relaxation_time_by_axis_1e18_per_ohm_m_s": {"best conducting": {"600 K": 0.0032, "900 K": 0.075}, "second": {"600 K": 0.003, "900 K": 0.071}, "third": {"600 K": 0.0026, "900 K": 0.062}}, "undoped_carriers_of_each_sign_per_cm3": {"600 K": 1.4e+16, "900 K": 3.8e+17}, "fermi_level_above_the_conduction_band_bottom_eV": {"300 K": [0.0, 0.12, 0.44, null], "600 K": [-0.06, 0.1, 0.43, null], "900 K": [-0.14, 0.06, 0.41, null]}, "conductivity_mass_in_electron_masses": {"300 K": [0.13, 0.15, 0.25, null], "600 K": [0.15, 0.17, 0.25, null], "900 K": [0.17, 0.18, 0.26, null]}, "seebeck_mass_in_electron_masses": {"300 K": [0.12, 0.13, 0.17, null], "600 K": [0.13, 0.14, 0.18, null], "900 K": [0.14, 0.14, 0.18, null]}, "highest_power_factor_over_relaxation_time_1e10_W_per_m_K2_s": {"300 K": 1.3, "600 K": 3.6, "900 K": 6.6}, "doping_at_that_power_factor_per_cm3": {"300 K": 4e+18, "600 K": 1e+19, "900 K": 3e+19}, "seebeck_coefficient_at_that_power_factor_microvolt_per_K": {"300 K": -136, "600 K": -134, "900 K": -133}, "gap_of_these_bands_eV": 0.74}, "ground_state": {"method": "r²SCAN+rVV10", "program": "dft", "energy_above_hull_meV_per_atom": 43, "magnetic_order": "none"}, "notes_on_the_results": {"notes": ["The undoped crystal's own electrons and holes change the coefficient by 10 μV/K or more up to 10¹⁸ per cm³ at 900 K, and the second set's often at heavier doping and lower temperature too. Those values hang on the gap, and on giving electrons and holes the same relaxation time. r²SCAN usually makes a gap too narrow. HSE06 gives these bands a gap of 1.29 eV.", "The bands have a gap of 0.74 eV, against a gap of 0.76 eV without spin–orbit coupling.", "Within 0.3 eV of their bottom, the conduction bands have minima at Γ (one valley).", "The undoped values hang on the gap, and the coefficient above all on the assumption that electrons and holes have the same relaxation time. At 600 K they hold only for a perfect crystal, since a real one's defects can outnumber so few carriers. At 300 K the gap is too wide for the sums to give them.", "A null Seebeck coefficient at one doping is where the Fermi level would lie over 0.5 eV beyond the gap, which wasn't calculated."]}, "run_times": {"this_property": ["r²SCAN single point, 2 runs (8 atoms): 10 s (48 k-points) and 23 s (200 k-points) on 4 vCPUs (AMD EPYC).", "r²SCAN single point with band energies (8 atoms, 120 k-points, bands at 194 k-points): 15 s on 16 vCPUs (AMD EPYC).", "r²SCAN single point with band energies (8 atoms, 120 k-points, bands at 5 k-points): 16 s on 4 vCPUs (AMD EPYC).", "r²SCAN+SOC single point with band energies, 4 runs (8 atoms, 96 k-points): from 29 s (bands at 58 k-points) to 60 s (bands at 91 k-points) on 16 vCPUs (AMD EPYC), summing to 2.5 min.", "BoltzTraP2, band interpolation and Boltzmann transport (8 atoms, 10 bands, 261 irreducible k-points): 16 s on 4 vCPUs (Intel Xeon).", "BoltzTraP2, band interpolation and search for valleys (8 atoms, 10 bands, 261 irreducible k-points): 15 s on 4 vCPUs (Intel Xeon).", "Together these used 50 vCPU-minutes."]}}